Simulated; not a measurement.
{"formula": "Mg2HfZrRh4", "space_group": "P4/mmm", "property": "electric field gradients and quadrupole couplings", "method": {"name": "r²SCAN", "program": "dft", "known_error": "In our tests on 74 crystals, 83 quadrupole couplings of various elements lay typically 10% from the measured ones, and within 25% four times in five, though small ones can be far off."}, "notes": ["The gradients are for atoms at rest. Vzz is the tensor's principal value of largest size. A coupling is the size of eQVzz/h, for the isotope's tabulated quadrupole moment Q (Stone, IAEA, INDC(NDS)-0833, 2021). A site's number counts its element's sites in the structure's order.", "Spin–orbit coupling is left out, which can move the gradients at and beside Hf. In our tests it moved some heavy elements' by next to nothing, and Bi's in Bi₂Se₃ by over half."], "caution": "Some of these results are doubtful; see the notes after them.", "structure": {"cell": {"a": 4.485, "c": 6.354}, "sites": [["Mg", "1a", 0, 0, 0], ["Mg", "1d", 0.5, 0.5, 0.5], ["Hf", "1b", 0, 0, 0.5], ["Zr", "1c", 0.5, 0.5, 0], ["Rh", "4i", 0, 0.5, 0.2521]], "relaxed_in": "r²SCAN", "starting_structure": "a calculated one from the Open Quantum Materials Database"}, "values": {"sites": {"Mg1": {"Vzz_1e21_V_per_m2": -0.03}, "Mg2": {"Vzz_1e21_V_per_m2": -0.02}, "Hf": {"Vzz_1e21_V_per_m2": -0.62, "asymmetry": 0.0, "isotope": "177Hf", "quadrupole_coupling_size_MHz": 50.9, "highest_NQR_line_MHz": 10.9}, "Zr": {"Vzz_1e21_V_per_m2": null}, "Rh": {"Vzz_1e21_V_per_m2": -0.39, "asymmetry": 0.51}}}, "ground_state": {"method": "r²SCAN", "program": "dft", "energy_above_hull_meV_per_atom": 1, "magnetic_order": "none"}, "notes_on_the_results": {"notes": ["In 10²¹ V/m², Vzz comes out as +0.22 (asymmetry 0.00) at Zr. That isn't given as a value, since it changes much with the k-points.", "At Mg1, a coarser mesh of k-points changes the gradient by 29%.", "At Mg2, a coarser mesh of k-points changes the gradient by 33%.", "At Hf and Rh, a coarser mesh of k-points may change the gradient by up to a quarter, or by 0.04 × 10²¹ V/m² where it is small.", "At Mg1 the asymmetry comes out as 0.00, with Vzz along c, and 25Mg's coupling and highest NQR line as 0.135 and 0.041 MHz. Only Vzz is given as a value, and it shows only that the gradient is near zero, since in a metal so small a one may be mostly the k-mesh's noise.", "At Mg2 the asymmetry comes out as 0.00, with Vzz along c, and 25Mg's coupling and highest NQR line as 0.116 and 0.035 MHz. Only Vzz is given as a value, and it shows only that the gradient is near zero, since in a metal so small a one may be mostly the k-mesh's noise."]}, "run_times": {"this_property": ["r²SCAN single point with electric field gradients (8 atoms, 2,916 k-points): 17 s on 16 vCPUs (AMD EPYC).", "r²SCAN single point with electric field gradients (8 atoms, 1,372 k-points): 27 s on 4 vCPUs (AMD EPYC).", "Together these used 6.3 vCPU-minutes."]}}